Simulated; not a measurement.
{"series": "Capture at the (+3/+2) level of W on a cation's site, in several hosts", "what_changes": "the host", "about": "These values are gathered from the members' own records, and the series may have further members that aren't given here. A pair of members is compared in the methods that have both. The methods disagree on it if two put it in opposite orders, each by more than any stated margin, and it's otherwise too close to tell if one is within that margin. Signs are counted likewise. A percentage is null where the mean size is within the margin. Agreement between methods doesn't show that they're right.", "quantities": [{"quantity": "the level above the valence band, in eV", "methods_and_checks": ["DFT, in supercells of 120 to 224 sites, with the screened hybrid HSE06, r²SCAN with 1/ε∞ of exact exchange (DD-r²SCAN), the middle-range hybrid HISS and plain r²SCAN. Each has its own band edges and its own curves, along the line between the two charges' minima. A small v is a vacancy. HSE06's levels passed their lab check, missing 55 measured ones, mostly in Si, Ge and GaN, by 0.13 eV on average (10% of the gap), while HISS's and r²SCAN's failed it. HSE06's differences within a host missed by 0.14 eV, nearly their own mean size, its only three in oxides were about 0.4 eV too shallow, and no gate oxide or silicon nitride was checked."], "members": [{"member": "W_Ga in crystalline InGaZnO₄, with Ga and Zn ordered in rows", "HSE06": 2.24, "DD-r²SCAN": 2.66, "HISS": 2.58, "r²SCAN": 1.46}, {"member": "W_In in crystalline InGaZnO₄, with Ga and Zn ordered in rows", "note": "It lies on site 2 of In's 2 kinds (6 O at a mean 2.19 Å in the crystal).", "HSE06": 2.06, "DD-r²SCAN": 2.49, "HISS": 2.42, "r²SCAN": 1.26}, {"member": "W_Ga in wurtzite GaN", "HSE06": 1.47, "DD-r²SCAN": 1.64, "r²SCAN": 1.02}, {"member": "W_Ga in β-Ga₂O₃", "note": "It lies on site 2 of Ga's 2 kinds (6 O at a mean 2.00 Å in the crystal).", "HSE06": 1.96, "DD-r²SCAN": 2.48, "HISS": 2.38, "r²SCAN": 1.26}, {"member": "W_Al in wurtzite AlN", "HSE06": 1.64, "DD-r²SCAN": 2.03, "HISS": 1.94, "r²SCAN": 1.18}, {"member": "W_Al in α-Al₂O₃", "note": "Its own record has further notes. "}]}, {"quantity": "the mean of the two charges' relaxation energies, in eV"}, {"quantity": "the classical barrier to capturing an electron, in eV, where the level is in the gap and the curves give one under 2.5", "methods_and_checks": ["DFT, in supercells of 120 to 224 sites, with the screened hybrid HSE06, r²SCAN with 1/ε∞ of exact exchange (DD-r²SCAN), the middle-range hybrid HISS and plain r²SCAN. Each has its own band edges and its own curves, along the line between the two charges' minima. A small v is a vacancy. These missed their lab check: half of 16 in HSE06 were 0.12 to 2.3 eV where the measured activation energy is under 0.09, so a high one doesn't show that the real capture is slow."], "members": [{"member": "W_Ga in crystalline InGaZnO₄, with Ga and Zn ordered in rows", "note": "HSE06's, DD-r²SCAN's, HISS's and r²SCAN's rest on an extended curve.", "HSE06": 0.02, "DD-r²SCAN": 0.02, "HISS": 0.01, "r²SCAN": 0.09}, {"member": "W_In in crystalline InGaZnO₄, with Ga and Zn ordered in rows", "note": "It lies on site 2 of In's 2 kinds (6 O at a mean 2.19 Å in the crystal). DD-r²SCAN's and r²SCAN's rest on an extended curve.", "HSE06": 0.02, "DD-r²SCAN": 0.04, "HISS": 0.03}, {"member": "W_Ga in wurtzite GaN", "note": "HSE06's, DD-r²SCAN's, HISS's and r²SCAN's rest on an extended curve."}, {"member": "W_Ga in β-Ga₂O₃", "note": "It lies on site 2 of Ga's 2 kinds (6 O at a mean 2.00 Å in the crystal). HSE06's, DD-r²SCAN's, HISS's and r²SCAN's rest on an extended curve."}, {"member": "W_Al in wurtzite AlN", "note": "HSE06's is over 2.5."}, {"member": "W_Al in α-Al₂O₃", "note": "Its own record has further notes. HSE06's is over 2.5."}]}, {"quantity": "the classical barrier to capturing a hole, in eV, where the level is in the gap and the curves give one under 2.5", "methods_and_checks": ["DFT, in supercells of 120 to 224 sites, with the screened hybrid HSE06, r²SCAN with 1/ε∞ of exact exchange (DD-r²SCAN), the middle-range hybrid HISS and plain r²SCAN. Each has its own band edges and its own curves, along the line between the two charges' minima. A small v is a vacancy. These missed their lab check: half of 16 in HSE06 were 0.12 to 2.3 eV where the measured activation energy is under 0.09, so a high one doesn't show that the real capture is slow."], "members": [{"member": "W_Ga in crystalline InGaZnO₄, with Ga and Zn ordered in rows"}, {"member": "W_In in crystalline InGaZnO₄, with Ga and Zn ordered in rows", "note": "It lies on site 2 of In's 2 kinds (6 O at a mean 2.19 Å in the crystal).", "r²SCAN": 0.05}, {"member": "W_Ga in wurtzite GaN", "r²SCAN": 0.08}, {"member": "W_Ga in β-Ga₂O₃", "note": "It lies on site 2 of Ga's 2 kinds (6 O at a mean 2.00 Å in the crystal).", "r²SCAN": 0.02}, {"member": "W_Al in wurtzite AlN", "r²SCAN": 0.06}, {"member": "W_Al in α-Al₂O₃", "note": "Its own record has further notes. "}]}]}